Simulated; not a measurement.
{"formula": "SrAuScSe3", "space_group": "P2_1/m", "property": "band gap under pressure", "method": {"name": "r²SCAN, from cells of slightly less and more volume with the shape and atoms relaxed, at 0 K", "program": "dft", "known_error": "In our tests of r²SCAN on nine mostly stiff crystals without moments, the gap's dE/d ln V was on average 1.0 eV from the measured one and its dE/dP 7 meV per GPa, though a soft crystal's error per GPa can be many times that."}, "caution": "Some of these results are doubtful; see the notes after them.", "values": {"gap_slope_with_pressure_meV_per_GPa": -20.7, "gap_slope_with_log_volume_eV": 1.06, "least_direct_gap_slope_with_log_volume_eV": 1.06, "hydrostatic_bulk_modulus_GPa": 51.4}, "structure": {"cell": {"a": 8.034, "b": 4.033, "c": 9.32, "beta": 105.9}, "sites": [["Sr", "2e", 0.2157, 0.25, 0.2563], ["Au", "2e", 0.1138, 0.25, 0.5823], ["Sc", "2e", 0.6787, 0.25, 0.166], ["Se", "2e", 0.0946, 0.25, 0.8595], ["Se", "2e", 0.5617, 0.25, 0.8623], ["Se", "2e", 0.6982, 0.25, 0.4644]], "relaxed_in": "r²SCAN", "starting_structure": "a calculated one from the Open Quantum Materials Database"}, "ground_state": {"method": "r²SCAN", "program": "dft", "energy_above_hull_meV_per_atom": 66, "band_gap_eV": 0.05, "band_gap_with_spin_orbit_eV": 0.0, "magnetic_order": "none"}, "notes_on_the_results": {"notes": ["With 1% less and more volume (steps of 0.01 in ln V), and the shape and atoms relaxed, the pressure changes by +0.53 and −0.50 GPa, which is a bulk modulus of 51.4 GPa. Each 1% of volume changes a by 0.60%, b by 0.26% and c by 0.14%, and the angles too.", "The r²SCAN gap changes by −11 meV when squeezed and by +10 meV when stretched, so dE/d ln V is 1.06 eV and dE/dP is −20.7 meV per GPa.", "The gap stays direct, so the least direct gap has nearly the same slope.", "Spin–orbit coupling closes the gap in r²SCAN, so these values, which leave it out, may be far off.", "The remaining notes are on the crystal's structure and ground state.", "In r²SCAN, a gap as narrow as this crystal's is often half the real one, or less."]}, "run_times": {"this_property": ["r²SCAN relaxation in a fixed cell, 9 runs (12 atoms, 288 k-points): from 14 s (1 step) to 51 s (6 steps) on 16 vCPUs (AMD EPYC), summing to 4.5 min.", "r²SCAN single point with band energies, 3 runs (12 atoms, 160 k-points, bands at 218 k-points): 12 to 16 s each on 16 vCPUs (AMD EPYC), summing to 44 s.", "Together these used 83 vCPU-minutes."]}}